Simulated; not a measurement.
{"formula": "PbVO3Cl", "space_group": "Pnma", "property": "relaxed structure and ground state", "method": {"name": "rev-vdW-DF2", "program": "VASP 6.6.1", "in_general": "The crystal is relaxed with density functional theory in VASP, a plane-wave PAW code, using rev-vdW-DF2, a nonlocal van der Waals functional, with spin. DFT starts from a learned potential's guess (PET-MAD or PET-OMat) where that lies near the starting structure, and from the starting structure too where the guess goes far. A few collinear magnetic orders are tried wherever a moment survives, and the relaxation keeps the starting symmetry unless such an order lowers it. All this is at 0 K, for perfectly ordered crystals, without zero-point energy, spin–orbit coupling or a Hubbard U. VASP gives the energies, forces and stresses, and our own optimiser moves the atoms and the cell, with the stress corrected for the finite cutoff.", "caveats": ["Spin–orbit coupling, which is left out, may narrow this gap. In our tests on 186 insulators with lead, pooled over methods from PBE and r²SCAN to hybrids and G₀W₀, it took 0.3 eV off the gap in the median, and up to 1.4."]}, "structure": {"cell": {"a": 10.11, "b": 5.282, "c": 7.169}, "sites": [["Pb", "4c", 0.1724, 0.25, 0.1044], ["V", "4c", 0.027, 0.25, 0.5692], ["O", "4c", 0.1385, 0.25, 0.7322], ["O", "8d", 0.089, 0.0066, 0.3879], ["Cl", "4c", 0.3939, 0.25, 0.4454]], "relaxed_in": "rev-vdW-DF2", "starting_structure": "a measured one from the Crystallography Open Database", "before_relaxation": {"space_group": "Pnma", "cell": {"a": 10.022, "b": 5.287, "c": 7.171}, "sites": [["Pb", "4c", 0.1701, 0.25, 0.1154], ["V", "4c", 0.0274, 0.25, 0.5681], ["O", "4c", 0.1401, 0.25, 0.7284], ["O", "8d", 0.0892, 0.0084, 0.3867], ["Cl", "4c", 0.3951, 0.25, 0.447]]}}, "values": {"volume_Å3_per_atom": 15.95, "density_g_per_cm3": 5.93, "formation_energy_eV_per_atom": -2.033, "band_gap_eV": 2.06, "least_direct_gap_eV": 2.16, "magnetic_order": "none"}, "measured": ["Measured at 153 K: a = 10.022 Å, b = 5.287 Å and c = 7.171 Å (Sahin and Emirdag-Eanes, Zeitschrift für Kristallographie - New Crystal Structures 222, 159, 2007; COD 8102966). The relaxed volume is 0.8% larger. In the measured cell, the relaxed fractional coordinates put every atom within 0.09 Å of its measured place."], "notes_on_the_results": {"notes": ["Relaxed PbVO₃Cl: space group Pnma, 24 atoms in the primitive cell, 15.95 Å³ per atom, 5.93 g/cm³", "Neighbours: Pb has 3 O (2 at 2.55 and 1 at 2.69 Å) and 4 Cl (1 at 2.84, 2 at 2.95 and 1 at 3.32 Å) [4 more O at 3.17 to 3.39 Å]. V has 5 O (1 at 1.62, 2 at 1.82 and 2 at 1.93 Å) [VO₅ square pyramid]. O1 has 1 V at 1.62 Å and 1 Pb at 2.69 Å (V–O–Pb 143°). O2 has 2 V at 1.82 and 1.93 Å (100° apart) and 1 Pb at 2.55 Å. Cl has 4 Pb (1 at 2.84, 2 at 2.95 and 1 at 3.32 Å). The shortest V–V distance is 2.87 Å and Pb–V 3.64 Å.", "The strongest bonds, judged by their lengths, form layers, and the shortest contact between those is Pb–O at 3.17 Å.", "DFT ends in this structure both from the starting structure and from a learned potential's guess.", "Formation energy: −2.033 eV per atom, from fcc Pb (space group Fm-3m), bcc V (space group Im-3m), O₂ molecules and Cl₂ molecules.", "Magnetism: no moments survive from a start with parallel spins.", "Band gap (rev-vdW-DF2): 2.06 eV, indirect, from the zone-boundary point k = (0, 0.5, 0.5) to the zone-boundary point k = (0.5, 0, 0.5). The least direct gap is 2.16 eV, at a point near k = (0.13, 0, 0). Spin–orbit coupling, which is left out, may narrow this gap. In our tests on 186 insulators with lead, pooled over methods from PBE and r²SCAN to hybrids and G₀W₀, it took 0.3 eV off the gap in the median, and up to 1.4. Here k is in the reciprocal axes of the conventional cell."]}, "run_times": {"this_calculation": ["The learned potential PET-OMat, first guess at the structure, which DFT may not use (24 atoms): 11 s on 4 vCPUs (AMD EPYC).", "VASP, rev-vdW-DF2 single point, 2 runs (24 atoms, spin-polarised, light settings): 2.4 min (18 k-points) and 2.5 min (12 k-points) on 32 vCPUs.", "The learned potential PET-OMat, finite-difference Hessian to precondition DFT's relaxation, 3 runs (24 atoms): 10 to 11 s each on 4 vCPUs (AMD EPYC), summing to 32 s.", "VASP, rev-vdW-DF2 relaxation, 3 runs (24 atoms): from 8.7 min (12 k-points, 7 steps) to 11 min (12 k-points, 5 steps) on 32 vCPUs, summing to 29 min.", "VASP, rev-vdW-DF2 single point with band energies (24 atoms, 36 k-points, bands at 151 k-points): 22 min on 32 vCPUs (AMD EPYC).", "Together these used 30 vCPU-hours."]}}